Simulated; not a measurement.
{"step": "CH2C(CH)N* → CH2C(C)N* + H*", "face": "hexagonal MoSi₂(10-11)", "about": "Part of a network of reactions for the thermal atomic layer deposition of MoSi2 on itself. The slab was cut from the crystal at rev-vdW-DF2's lattice (a = 4.612, c = 6.600 Å), and is 6.8 Å thick, with its lowest 45% of atoms held and Si outermost. In rev-vdW-DF2 it had the lowest surface energy, by only 0.7%, of 24 endings of 6 low-index faces that aren't polar, each in its smallest cell, at chemical potentials midway between those of the film's equilibria with its two neighbouring solids. In rev-vdW-DF2's tests of this slab with Cl, CO and an adatom, a finer k-mesh than the energies' moved an energy of adsorption by up to 0.02 eV (1.5%), a wider cell (where the site was the same) by 0.02 eV (1.3%), and more held layers by 0.03 eV (2.0%), where the percentages are of those energies' mean size. The solid MoSi2 of a cycle's reactions is the usual form, against which this one's static energy is +0.028 eV an atom in rev-vdW-DF2. The film is taken to be this form of the crystal, though it may grow in another, or be amorphous.", "method": "Plane-wave PAW DFT in our DFT code. rev-vdW-DF2 made the structures and vibrations, from starts that learned potentials proposed, and r²SCAN+rVV10, optB88-vdW and RPBE are single points on those structures. optB88-vdW is close kin to rev-vdW-DF2, so their agreement shows little, and RPBE has no dispersion, so it binds large fragments too weakly. A star marks what is adsorbed. Each fragment is alone in its cell on a clean face, where a film that grows is crowded and rough. Energies are electronic, with no zero-point energy unless they say so. The slab is Mo18Si42, with its lowest 27 atoms held, in a cell of 1.07 nm² by 22.5 Å, with a dipole correction. Its k-mesh is 2×2 shifted for structures and 3×3 for energies, which are extrapolated from a Gaussian smearing of 0.2 eV. Each energy had a search for lower electronic states. rev-vdW-DF2's also tested for a magnet, and the other methods have spin only where it found one. Wavenumbers are with the slab held still, so by the reduced mass the stretch of a bond to one of its atoms is too low, by up to about half where that atom is much the lighter. Reactants and products are each at their lowest found, and apart, from runs that aren't among those timed here. Atoms count as bonded within 1.22 times the sum of their covalent radii plus 0.1 Å, and hollows of different stacking aren't told apart.", "search": "The learned potential PET-MAD began 18 scans and 40 guesses with the bonds half made, and refined the lowest, which it also tried at 24 other places. Another learned potential climbed from 32 copies of the lowest tops. A second search began from a low pose of CH2C(CH)N* that DFT had relaxed, and DFT also tried pulling that apart. DFT tried 2 of the lowest paths, and a lower one may exist. Moves between sites and conformers are taken to be faster than the step. One calculator jumped between all these structures, which is the likely cause of any warning on its trajectory's energy.", "known_errors": ["Against 15 barriers of small molecules on Ru, Rh, Ir and NiAl, derived from measurements (three are those of functionals that match molecular beams, one of them RPBE), the mean absolute error was 0.41 eV (46% of the mean size) in rev-vdW-DF2, 0.50 (55%) in r²SCAN+rVV10, 0.35 (39%) in optB88-vdW and 0.16 (18%) in RPBE. On average rev-vdW-DF2 put the 7 from the gas 0.56 eV (77%) too low, the 5 splittings on the surface 0.29 eV (31%) too low and the 3 recombinations 0.28 eV (22%) too high. In rev-vdW-DF2, 29 differences between them of over 0.2 eV (0.87 on average) were 58% off, and 86% had the right sign. So rev-vdW-DF2 missed our pass mark (0.2 eV and 25%, with differences under 50% off and 85% right in sign). RPBE met it. Trends between faces are barely tested. No measured case had a halogen, a precursor or a large ligand, or was on Mo or a silicide.", "A random 162 steps were searched again on PET-MAD alone, about three times as hard and from another seed. In rev-vdW-DF2 its top was over 0.1 eV lower (about 14% of a typical barrier) in 24, and that much higher in 11. Only 10 of the lower ones were converged saddles that lead to the products, and those were at most 0.5 eV lower.", "As a test of the program alone, VASP made r²SCAN+rVV10 single points on the same structures for 1099 steps of smaller fragments without spin. Its barriers differed from our DFT code's by a mean 0.004 eV (0.6% of their mean size), and by at most 0.03."], "outcome": "The top is a saddle that was converged on DFT's forces, with a negative curvature along its mode. DFT relaxations from its two sides gave the structures before and after it. Those could stop at 0.05 eV/Å, so either may be a shelf and no true minimum.", "top_above_the_reactants_eV": {"rev-vdW-DF2": 0.93, "r²SCAN+rVV10": 0.85, "optB88-vdW": 0.97, "RPBE": 1.0, "range": "0.15 eV, 16% of their mean size (0.12 eV without RPBE)"}, "reaction_energy_eV": {"rev-vdW-DF2": 0.29, "r²SCAN+rVV10": 0.25, "optB88-vdW": 0.28, "RPBE": 0.37, "range": "0.12 eV, 40% of their mean size (0.04 eV without RPBE)", "signs": "agree"}, "rates": {"about": "By transition-state theory, at kT/h over the highest in free energy of the top and the two sides, with no tunnelling, diffusion or count of equivalent paths. Where two fragments meet, a constant is per site, and is to be multiplied by both coverages. The adsorbate's atoms vibrate harmonically on a rigid slab, with imaginary modes and those under 50 cm⁻¹ raised to that, which understates the entropy of what is loosely bound.", "°C": [200, 300, 400], "forward": {"rev-vdW-DF2_zero_point_change_to_the_top_eV": -0.14, "rev-vdW-DF2_prefactor_over_the_top_at_300_°C_per_s": "9.2e+12", "log10_rate_constant_per_s": {"rev-vdW-DF2": [4.5, 6.0, 7.1], "r²SCAN+rVV10": [5.3, 6.7, 7.7], "optB88-vdW": [4.1, 5.7, 6.8], "RPBE": [3.8, 5.4, 6.6], "range": [1.5, 1.3, 1.1], "range_without_RPBE": [1.2, 1.0, 0.9]}}, "backward": {"rev-vdW-DF2_zero_point_change_to_the_top_eV": -0.02, "rev-vdW-DF2_prefactor_over_the_top_at_300_°C_per_s": "1.0e+13", "log10_rate_constant_per_s": {"rev-vdW-DF2": [6.4, 7.6, 8.4], "r²SCAN+rVV10": [6.8, 7.9, 8.7], "optB88-vdW": [5.9, 7.1, 8.1], "RPBE": [6.5, 7.7, 8.5], "range": [0.9, 0.8, 0.6], "range_without_RPBE": [0.9, 0.8, 0.6]}}}, "in_rev-vdW-DF2": {"apart": {"CH2C(CH)N*": "C to 1 Mo and 1 Si; C to 1 Si; N to 1 Mo and 1 Si", "CH2C(C)N*": "C to 1 Mo and 2 Si; C to 1 Si; N to 1 Mo and 1 Si", "H*": "H to 1 Mo and 1 Si"}, "along_the_path": {"before": {"eV_against_the_top_on_the_structures_mesh": -0.11, "parting_C1–H2_Å": 1.19, "bonded": "C to 2 Mo and 1 Si; H to 1 Mo; C to 1 Si; N to 1 Mo and 1 Si"}, "top": {"eV_against_the_top_on_the_structures_mesh": 0.0, "parting_C1–H2_Å": 1.49, "bonded": "C to 2 Mo and 1 Si; H to 1 Mo; C to 1 Mo; C to 1 Si; N to 1 Mo and 1 Si"}, "after": {"eV_against_the_top_on_the_structures_mesh": -0.45, "parting_C1–H2_Å": 2.4, "bonded": "C to 2 Mo and 1 Si; H to 1 Mo and 1 Si; C to 1 Mo; C to 1 Si; N to 1 Mo and 1 Si"}}, "at_the_top": {"bonds_to_the_slab_Å": {"C1–Si(s)": [1.84], "C1–Mo(s)": [2.22, 2.34], "H2–Mo(s)": [1.83], "C3–Mo(s)": [2.68], "C4–Si(s)": [1.98], "N7–Si(s)": [1.77], "N7–Mo(s)": [2.22]}, "own_bonds_Å": {"C1–C3": 1.45, "C3–C4": 1.49, "C4–H5": 1.1, "C4–H6": 1.1, "C3–N7": 1.34}, "bader_charge_e": -2.72, "bader_charges_e": {"C1": -1.13, "H2": -0.1, "C3": 0.53, "C4": -0.56, "H5": 0.04, "H6": 0.04, "N7": -1.53}, "work_function_eV": {"clean": 5.07, "with_it": 4.65}, "d_band_centre_of_the_bonded_atoms_when_clean_eV": -0.19, "largest_move_of_a_slab_atom_Å": 0.82, "wavenumbers_cm-1": "956i 240 273 329 381 430 509 554 633 689 766 875 988 1032 1042 1275 1356 1384 1509 2945 3023", "structure_Å": "C1 0.00 0.00 0.09; H2 -0.17 1.47 0.25; C3 -1.16 -0.58 0.74; C4 -1.33 -1.98 1.24; H5 -2.08 -2.04 2.04; H6 -0.38 -2.43 1.55; N7 -2.20 0.23 0.54; Mo(s) 0.21 -1.54 -1.66; Mo(s) -1.29 1.28 -1.19; Si(s) 1.79 0.15 -0.28; Si(s) -2.00 -2.85 -0.40; Si(s) -3.85 -0.29 0.15"}}, "notes_on_the_results": {"doubts": ["The top moves an atom of the slab by 0.82 Å, so it doesn't simply lie on the face as that was cut."]}, "run_times": ["a search for a fragment's poses with the learned potential PET-MAD (67 atoms): 342 s on 16 vCPUs (AMD EPYC).", "a search for a step's saddles with the learned potential PET-MAD, 2 runs (67 atoms): 355 to 570 s each on 16 vCPUs (AMD EPYC, Intel Xeon).", "rev-vdW-DF2 search for a saddle and its ends in our DFT code, with the learned potential PET-MAD choosing the steps, 3 runs (67 atoms): 294 to 1,166 s each on 16 vCPUs (AMD EPYC, Intel Xeon).", "rev-vdW-DF2 relaxation of a slab in our DFT code (60 atoms): 35 s on 16 vCPUs (Intel Xeon).", "rev-vdW-DF2 single point on a slab in our DFT code, with a search for lower electronic states, 3 runs (60 to 67 atoms): 17 to 202 s each on 16 vCPUs (AMD EPYC).", "r²SCAN+rVV10 single point on a slab in our DFT code, with a search for lower electronic states, 2 runs (60 to 67 atoms): 61 to 177 s each on 16 vCPUs (AMD EPYC, Intel Xeon).", "optB88-vdW single point on a slab in our DFT code, with a search for lower electronic states, 2 runs (60 to 67 atoms): 33 to 101 s each on 16 vCPUs (AMD EPYC, Intel Xeon).", "RPBE single point on a slab in our DFT code, with a search for lower electronic states, 2 runs (60 to 67 atoms): 12 to 34 s each on 16 vCPUs (AMD EPYC, Intel Xeon).", "searches for saddles and their ends with a learned potential, and not DFT (67 atoms): 19 s on one shared H100.", "rev-vdW-DF2 force constants of an adsorbate by finite differences in our DFT code, 2 runs (67 atoms): 179 to 203 s each on 16 vCPUs (AMD EPYC, Intel Xeon)."]}